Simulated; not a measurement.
{"formula": "La2PdAu", "space_group": "Amm2", "property": "optical response and colour of a metal", "method": {"name": "r²SCAN", "program": "dft", "known_error": "In our tests on 21 metals, its reflectance near 633 nm missed the measured one by 4 percentage points in the median, but by 19 to 28 in copper, TiN and AuAl₂, and in an earlier test by 38 in VN."}, "notes": ["The spectrum is that of independent particles, without local fields or spin–orbit coupling. The free electrons' damping isn't calculated, but taken as 0.1 eV. The transitions between bands are smeared by 0.1 eV, and their lifetimes, which would smooth peaks and dips, are left out.", "A reflectance is a flat surface's at normal incidence, and the colour is that of its mirror reflection in daylight. They and ε are means over polarisations. The film is free-standing and has that mean ε, and the sunlight is AM1.5G. The sphere is far smaller than the wavelength, and a value for a range is a mean over photon energy.", "r²SCAN puts the filled d bands of Au too high, so any transitions from them begin too low, in a true metal by some tenths of an eV. r²SCAN misplaces the f levels of La, so the transitions from or to them are unreliable.", "The lowest plasmon is taken as the first energy at which ε₁ rises through zero with an ε₂ under 2, or under 5 if that zero is sharp. The strongest peak of energy loss can lie far higher. Over 8 eV ε₁ often grazes zero, so the plasmon can be many eV wide, and another zero could have counted. Its energy hasn't been tested against measurement."], "structure": {"cell": {"a": 4.72, "b": 4.003, "c": 11.325}, "sites": [["La", "2a", 0, 0, 0], ["La", "2b", 0.5, 0, 0.2698], ["Pd", "2a", 0, 0, 0.7226], ["Au", "2b", 0.5, 0, 0.5493]], "relaxed_in": "r²SCAN", "starting_structure": "a calculated one from the Open Quantum Materials Database"}, "values": {"unscreened_plasma_energy_of_free_electrons_eV": 4.29, "least_unscreened_plasma_energy_over_polarisations_eV": 3.98, "polarisation_of_plasmon_and_onset": "along a", "lowest_plasmon_eV": 11.44, "interband_onset_eV": null, "reflectance_percent": {"450 nm": 40, "550 nm": 48, "633 nm": 50, "650 nm": 51}, "permittivity_at_633_nm": {"ε1": -2.7, "ε2": 12}, "interband_ε2": {"0.5 eV": 63, "0.75 eV": 33, "1 eV": 24, "1.25 eV": 20, "1.5 eV": 16, "2 eV": 12, "3 eV": 9.8, "5 eV": 5.5}, "plasmonic_quality_−ε1/ε2_at_633_nm": 0.23, "colour_CIELAB": {"L*": 74, "a*": 0, "b*": 7, "C*": 7}, "sunlight_absorbed_by_an_opaque_piece_percent": 42, "daylight_through_a_10_nm_film_percent": 37, "width_of_hyperbolic_range_eV": 0.0, "absorption_of_a_small_sphere_in_water_um2_per_um3": {"400 to 700 nm": 23, "700 to 1350 nm": 7.4}, "mean_interband_ε2_from_800_to_2500_nm": 28}, "ground_state": {"method": "r²SCAN", "program": "dft", "energy_above_hull_meV_per_atom": 8, "magnetic_order": "none"}, "notes_on_the_results": {"notes": ["The free electrons' plasma energy is 4.29 eV (4.6 along a, 4.2 along b and 4.0 along c). The plasmon is given for light polarised along a, where the crystal conducts best. That polarisation's ε₁ first rises through zero at 2.18 eV, but with an ε₂ of 10 that is too damped to count as a plasmon. The lowest zero that is sharp, or has little loss, is the plasmon at 11.44 eV.", "Up to 8 eV, the mean ε₂ of the transitions between bands has a local peak of 6.9 at 5.4 eV. For light polarised along a, the ε₂ of the transitions between bands is already over 1 at 0.3 eV, the lowest energy that is looked at, so no onset is given. A clear window, in which it stays under 1 just above the plasmon, is looked for only where the plasmon lies under 5 eV.", "At 633 nm, by axis, ε is −0.88 + 9.2i along a, −3.9 + 11i along b and −3.4 + 15i along c. Depending on the polarisation, it reflects 43% along a, 53% along b and 54% along c, a contrast of 11 points.", "Between 0.5 and 5 eV, a small sphere of it in water absorbs with its most prominent peak at 4.92 eV, where its cross-section for each volume is 76 μm² per μm³ and ε is −1.5 + 4.8i for the polarisation that absorbs most. The sphere's plasmon needs ε₁ near −3.5 and a small ε₂.", "From 2.19 eV to 4.59 eV, ε₁ is negative for one polarisation and positive for another, and that is the widest of several such stretches. But to count as hyperbolic it has to be larger in size than ε₂ in both, and no such range is 0.05 eV wide. Within that stretch it comes nearest at 2.62 eV, where ε is 1.9 + 8.9i along a, −0.74 + 9.7i along b and −1.9 + 9.0i along c."]}, "run_times": {"this_property": ["r²SCAN single point with independent-particle optics (4 atoms, 576 k-points, 90 bands, k·p interpolation between the k-points): 1.7 min on 4 vCPUs (AMD EPYC)."]}}